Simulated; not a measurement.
{"formula": "SrGaTaO5", "space_group": "C2/c", "property": "spin–orbit splittings at the band edges", "method": {"name": "r²SCAN with spin–orbit coupling", "program": "dft", "known_error": "In our tests on 11 semiconductors with no atom heavier than tellurium, r²SCAN's split-off energies were typically 5% under the measured ones (in Carrier and Wei, arXiv:cond-mat/0403409), while its gaps are usually too narrow, and its spin splittings have had only one test against measurement (Sakano et al., arXiv:1205.3005)."}, "notes": ["The bands, and so the gap, were made self-consistent with spin–orbit coupling, with no atom moved.", "The crystal has an inversion, which with time reversal keeps every level twofold, so no band's spins are split.", "Coordinates of k are in the reciprocal axes of the conventional cell.", "The remaining notes are on the crystal's structure and ground state.", "In a wide-gap oxide of Ti, V, Nb, Ta, Mo or W, the gap in r²SCAN is typically 0 to 15% below the measured edge of absorption, by our tests."], "values": {"r²SCAN_gap_without_the_coupling_eV": 4.17, "r²SCAN_gap_with_the_coupling_eV": 4.12, "valence_top_at": "near k = (0.32, 0.04, −0.17)", "conduction_bottom_at": "Γ", "valence_spin_splitting_meV": 0, "valence_spin_splitting_coefficient_α_eV_Å": 0, "conduction_spin_splitting_meV": 0, "conduction_spin_splitting_coefficient_α_eV_Å": 0}, "structure": {"cell": {"a": 6.912, "b": 9.239, "c": 7.482, "beta": 113.98}, "sites": [["Sr", "4e", 0, 0.3301, 0.25], ["Ga", "4e", 0, 0.6864, 0.25], ["Ta", "4a", 0, 0, 0], ["O", "4e", 0, 0.062, 0.25], ["O", "8f", 0.0961, 0.2008, 0.5999], ["O", "8f", 0.2003, 0.4402, 0.9129]], "relaxed_in": "r²SCAN", "starting_structure": "a calculated one from the Alexandria database"}, "ground_state": {"method": "r²SCAN", "program": "dft", "energy_above_hull_meV_per_atom": 0, "magnetic_order": "none"}, "notes_on_the_results": {"notes": ["Without the coupling, neither edge is a threefold level that lies clear of the other bands, so no split-off energy is given."]}, "run_times": {"this_property": ["r²SCAN+SOC single point with band energies (16 atoms, 45 k-points, with a search for the band edges over many further k-points): 21 s on 16 vCPUs (AMD EPYC)."]}}